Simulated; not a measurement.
{"material": "amorphous Zr₀.₉Zn₀.₁O₁.₉ on GaN", "family": "amorphous insulators on GaN and silicon carbide", "design": {"channel": "GaN", "host": "Zr", "guest": "Zn", "share": 0.1, "nitrogen": 0}, "what": "band alignment of amorphous Zr₀.₉Zn₀.₁O₁.₉ on GaN(0001)", "method": "The line-up is the mean of 10 stacks in r²SCAN, and the insulator's edges are the median of 6 vibrating cells in dielectric-dependent PBE0. All were quenched with the learned potential PET-MAD. The channel's edges are HSE06's, with spin–orbit coupling. The code is our DFT code, but for the channel's lattice and spin–orbit shift and the permittivity, which are VASP's. The interfaces are abrupt, with no interlayer. A stack has a gap if r²SCAN gives it over 0.3 eV at its one k-point. The others are averaged in, and the barriers are unsound if they are the majority. The optical permittivity is from r²SCAN in VASP.", "check_against_measurements": {"summary": "Barriers for holes were compared with 18 photoemission values from three groups, mostly of simple oxides on GaN. A change of insulator within one group's values was 0.63 eV off, against 1.03 eV for predicting no change, but among the metal oxides alone it was hardly better than predicting no change. Barriers for electrons failed the same check (1.6 eV off, no better than no change), and oxynitrides, the interface's own dipole and the other properties are unchecked.", "properties": {"barrier for holes": {"bar": "missed, with an error in a change of 0.63 eV, where 0.5 was allowed and predicting no change gives 1.03", "least_change_taken_as_resolved": "0.65 eV"}}, "failed": {"barrier for electrons": "an error in a change of 1.63 eV, against a bar of 0.50 and 1.60 for predicting no change"}}, "known_limit": "Against 12 measured cases on GaN and SiC, ten of this method's conduction edges were within about 0.8 eV, as often high as low. MgO's was about 3 eV too low, and that of an oxide of Al and Ti 1.5 eV too high. So a change in the barrier for electrons between insulators was no better than predicting none.", "caveats": ["By our own rule, a cell is partly crystallised if its cations' strongest Bragg peak is over half a perfect crystal's. Glassy ones have 0.15 to 0.4 of it, and some lie between.", "The hybrid's gaps of these glasses can miss those of real films by about 2 eV either way. Silica's is 9.9 eV against a measured 8.9 (Afanas'ev and Stesmans, 2000), and MgO's barriers on GaN are 2.3 eV for holes and 0.1 for electrons, against a measured 1.2 and 2.8 (Supardan and colleagues, 2019)."], "against_photoemission": "This very pair wasn't compared. In the check's ZrO₂ on GaN, the insulator's conduction edge over the channel's valence edge is 0.32 eV below one group's measured value, and the barrier for holes is 0.75 eV above one group's measured value. This design may miss by another amount.", "percent_of_stacks_with_a_gap": 100.0, "channel_gap_ev": 3.154, "values": {"electron_barrier_ev": 1.322, "hole_barrier_ev": 1.062, "insulator_gap_ev": 5.538, "density_g_cm3": 5.261, "optical_permittivity": 4.456}, "standard_errors_of_sampling": {"electron_barrier_ev": 0.085, "hole_barrier_ev": 0.062, "insulator_gap_ev": 0.071, "density_g_cm3": 0.027, "optical_permittivity": 0.026}, "partly_crystallised_but_counted_with_the_rest": {"stacks": "0 of 10", "cells_of_the_glass": "0 of 6"}, "definitions": "The barrier for holes is the channel's valence edge less the insulator's, and that for electrons is the insulator's conduction edge less the channel's. By our own rule, the glass's valence edge passes over one filled level for every 20 anions, which in oxides usually puts it 0.2 to 0.7 eV under the highest, and with nitrogen can put it further. Its conduction edge passes over up to as many empty levels that are spread over fewer than ten atoms.", "run_times": ["r²SCAN and HSE06 on the channel's crystal in our DFT code (4 atoms): 11 s on 16 vCPUs (Intel Xeon).", "melt, quench and vibrations of the glass with PET-MAD, 6 runs (104 atoms): 1,054 to 2,416 s each on 4 vCPUs (AMD EPYC, Intel Xeon).", "r²SCAN relaxation of the glass in our DFT code, 6 runs (104 atoms): 164 to 324 s each on 16 vCPUs (AMD EPYC, Intel Xeon).", "levels of the glass in our DFT code, once with HSE06 and twice with dielectric-dependent PBE0, 6 runs (104 atoms): 260 to 695 s each on 16 vCPUs (AMD EPYC, Intel Xeon).", "melt and quench of the insulator on the channel with PET-MAD, 10 runs (284 atoms): 1,395 to 2,410 s each on 16 vCPUs (AMD EPYC).", "r²SCAN relaxation of the stack in our DFT code, 10 runs (374 atoms): 320 to 895 s each on 16 vCPUs (AMD EPYC, Intel Xeon)."]}